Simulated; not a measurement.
{"formula": "BaPt2Al3", "space_group": "Cmcm", "property": "optical response and colour of a metal", "method": {"name": "r²SCAN", "program": "dft", "known_error": "In our tests on 21 metals, its reflectance near 633 nm missed the measured one by 4 percentage points in the median, but by 19 to 28 in copper, TiN and AuAl₂, and in an earlier test by 38 in VN."}, "notes": ["The spectrum is that of independent particles, without local fields or spin–orbit coupling. The free electrons' damping isn't calculated, but taken as 0.1 eV. The transitions between bands are smeared by 0.1 eV, and their lifetimes, which would smooth peaks and dips, are left out.", "A reflectance is a flat surface's at normal incidence, and the colour is that of its mirror reflection in daylight. They and ε are means over polarisations. The film is free-standing and has that mean ε, and the sunlight is AM1.5G. The sphere is far smaller than the wavelength, and a value for a range is a mean over photon energy.", "The lowest plasmon is taken as the first energy at which ε₁ rises through zero with an ε₂ under 2, or under 5 if that zero is sharp. The strongest peak of energy loss can lie far higher. Over 8 eV ε₁ often grazes zero, so the plasmon can be many eV wide, and another zero could have counted. Its energy hasn't been tested against measurement."], "values": {"unscreened_plasma_energy_of_free_electrons_eV": 3.12, "least_unscreened_plasma_energy_over_polarisations_eV": 2.56, "polarisation_of_plasmon_and_onset": "along c", "lowest_plasmon_eV": 11.71, "interband_onset_eV": null, "reflectance_percent": {"450 nm": 46, "550 nm": 51, "633 nm": 53, "650 nm": 53}, "permittivity_at_633_nm": {"ε1": -2.6, "ε2": 17}, "interband_ε2": {"0.5 eV": 43, "0.75 eV": 45, "1 eV": 42, "1.25 eV": 28, "1.5 eV": 21, "2 eV": 16, "3 eV": 11, "5 eV": 6.9}, "plasmonic_quality_−ε1/ε2_at_633_nm": 0.15, "colour_CIELAB": {"L*": 76, "a*": 2, "b*": 5, "C*": 5}, "sunlight_absorbed_by_an_opaque_piece_percent": 45, "daylight_through_a_10_nm_film_percent": 33, "width_of_hyperbolic_range_eV": 0.0, "absorption_of_a_small_sphere_in_water_um2_per_um3": {"400 to 700 nm": 18, "700 to 1350 nm": 6.3}, "mean_interband_ε2_from_800_to_2500_nm": 36}, "structure": {"cell": {"a": 10.9, "b": 8.025, "c": 5.502}, "sites": [["Ba", "4c", 0, 0.1451, 0.25], ["Pt", "8e", 0.3067, 0, 0], ["Al", "4c", 0, 0.5768, 0.25], ["Al", "8g", 0.2012, 0.7764, 0.25]], "relaxed_in": "r²SCAN", "starting_structure": "a calculated one from the Alexandria database"}, "ground_state": {"method": "r²SCAN", "program": "dft", "energy_above_hull_meV_per_atom": 0, "magnetic_order": "none"}, "notes_on_the_results": {"notes": ["The free electrons' plasma energy is 3.12 eV (3.1 along a, 2.6 along b and 3.6 along c). The plasmon is given for light polarised along c, where the crystal conducts best. That polarisation's ε₁ first rises through zero at 0.81 eV, but with an ε₂ of 23 that is too damped to count as a plasmon. The lowest zero that is sharp, or has little loss, is the plasmon at 11.71 eV.", "For light polarised along c, the ε₂ of the transitions between bands is already over 1 at 0.3 eV, the lowest energy that is looked at, so no onset is given. A clear window, in which it stays under 1 just above the plasmon, is looked for only where the plasmon lies under 5 eV.", "At 633 nm, by axis, ε is −4.5 + 17i along a, −8.9 + 22i along b and 5.7 + 11i along c. Depending on the polarisation, it reflects 57% along a, 64% along b and 38% along c, a contrast of 26 points.", "The absorption of a small sphere of it in water has no strong, clear peak between 0.5 and 5 eV, but rises to 71 μm² per μm³ by 5 eV. The sphere's plasmon needs ε₁ near −3.5 and a small ε₂.", "From 1.41 eV to 4.52 eV, ε₁ is negative for one polarisation and positive for another, and that is the widest of several such stretches. But to count as hyperbolic it has to be larger in size than ε₂ in both, and no such range is 0.05 eV wide. Within that stretch it comes nearest at 2.28 eV, where ε is −4.1 + 13i along a, −8.3 + 13i along b and 5.8 + 9.2i along c."]}, "run_times": {"this_property": ["r²SCAN single point with independent-particle optics (12 atoms, 240 k-points, 100 empty bands): 38 min on 4 vCPUs (AMD EPYC)."]}}